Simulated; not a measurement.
{"formula": "Y4Rh5In", "space_group": "P4/mmm", "property": "Bader charges", "method": {"name": "r²SCAN, with Bader's analysis of the density", "program": "our DFT code", "known_error": "In our tests on over 100 crystals, our DFT code's and VASP's mean charges of an element differed by 0.01 e in the median, and by about 0.3 e at most, in perchlorates, where our DFT code's match a calculation with all the electrons."}, "notes": ["Sites are numbered by element in the order of the structure's list, and are given only where an element's atoms differ by 0.05 e or more.", "A Bader charge is not an oxidation state: in a salt it's usually smaller, and in an alloy it also counts how the atoms share the space.", "Our own script averages the atoms' charges, and gives any maximum of the density on a bond between two like atoms of a non-metal or metalloid to those atoms.", "Electrons between the atoms, as in an electride, count as an atom's unless the density has a maximum there."], "structure": {"cell": {"a": 3.4, "c": 16.616}, "sites": [["Y", "2g", 0, 0, 0.1028], ["Y", "2g", 0, 0, 0.3084], ["Rh", "1c", 0.5, 0.5, 0], ["Rh", "2h", 0.5, 0.5, 0.2049], ["Rh", "2h", 0.5, 0.5, 0.4105], ["In", "1b", 0, 0, 0.5]], "relaxed_in": "r²SCAN", "starting_structure": "a calculated one from the Alexandria database"}, "values": {"mean_charges_e": {"Y": 1.61, "Rh": -1.39, "In": 0.52}, "charges_of_unlike_sites_e": {"Rh1": -1.6, "Rh2": -1.6, "Rh3": -1.08}, "mean_basin_volumes_Å3": {"Y": 14.3, "Rh": 23.7, "In": 16.6}}, "ground_state": {"method": "r²SCAN", "program": "our DFT code", "energy_above_hull_meV_per_atom": 44, "magnetic_order": "none"}, "run_times": {"this_property": ["Our DFT code, r²SCAN single point with Bader charges (10 atoms, 484 k-points): 24 s on 4 vCPUs (AMD EPYC)."]}}